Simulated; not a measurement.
{"formula": "CaNi6Ga4", "space_group": "P-6m2", "property": "plasma frequency and Fermi velocity", "method": {"name": "r²SCAN", "program": "The DFT code and BoltzTraP2 26.3.1", "known_error": "In our tests on 28 metals, its plasma frequencies missed the measured ones by 13% in the median and were mostly too high, most of all in the magnets Fe and FeSn, at 1.7 and 2.6 times the measured."}, "notes": ["BoltzTraP2 interpolated the bands from 140 irreducible k-points. The sums over the Fermi surface are at 300 K, without spin–orbit coupling. The plasma frequency is Drude's, unscreened. All electrons are taken to have one mean free path λ, which isn't calculated. Correlations that make electrons heavier are left out."], "structure": {"cell": {"a": 6.785, "c": 3.752}, "sites": [["Ca", "1a", 0, 0, 0], ["Ni", "3j", 0.5339, 0.4661, 0], ["Ni", "3k", 0.2078, 0.7922, 0.5], ["Ga", "1c", "1/3", "2/3", 0], ["Ga", "3k", 0.8011, 0.1989, 0.5]], "relaxed_in": "r²SCAN", "starting_structure": "a calculated one from the Alexandria database"}, "values": {"plasma_frequency_eV": 3.45, "rms_fermi_velocity_1e5_m_per_s": 3.67, "resistivity_times_mean_free_path_1e-16_ohm_m2": 17.2, "lowest_plasma_frequency_eV": 3.09, "highest_plasma_frequency_eV": 3.62, "resistivity_times_mean_free_path_along_best_axis_1e-16_ohm_m2": 16.4, "resistivity_times_mean_free_path_along_worst_axis_1e-16_ohm_m2": 19.0}, "ground_state": {"method": "r²SCAN", "program": "dft", "energy_above_hull_meV_per_atom": 57, "magnetic_order": "none"}, "notes_on_the_results": {"notes": ["The plasma frequency is 3.62 eV in the ab plane and 3.09 along c, with a root mean square of 3.45. On their own k-mesh, these sums have 0.46 states per eV and atom at the Fermi level.", "The resistivity times λ is 16.4 × 10⁻¹⁶ Ω m² in the ab plane and 19.0 along c, with a harmonic mean of 17.2."]}, "run_times": {"this_property": ["r²SCAN single point with band energies (11 atoms, 396 k-points, bands at 56 k-points): 19 s on 4 vCPUs (AMD EPYC).", "r²SCAN single point with band energies, 2 runs (11 atoms, 396 k-points): 12 s (bands at 140 k-points) and 23 s (bands at 320 k-points) on 16 vCPUs (AMD EPYC).", "BoltzTraP2, band interpolation and Boltzmann transport, 2 runs (11 atoms, 5 bands): 6 s (56 irreducible k-points) and 6 s (140 irreducible k-points) on 4 vCPUs (AMD EPYC).", "Together these used 11 vCPU-minutes."]}}